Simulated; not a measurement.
{"formula": "Ba4Nd2Cu2O9", "space_group": "P-4n2", "property": "Bader charges", "method": {"name": "r²SCAN+U (U = 3 eV on Cu), with Bader's analysis of the density", "program": "our DFT code", "known_error": "In our tests on ten compounds of lanthanides with 4f in the core, our DFT code's charge on the lanthanide was 0.03 to 0.08 e higher than VASP's, and no other element's differed by more."}, "notes": ["Sites are numbered by element in the order of the structure's list, and are given only where an element's atoms differ by 0.05 e or more.", "A Bader charge is not an oxidation state: in a salt it's usually smaller, and in an alloy it also counts how the atoms share the space.", "Our own script averages the atoms' charges, and gives any maximum of the density on a bond between two like atoms of a non-metal or metalloid to those atoms.", "The remaining notes are on the crystal's structure and ground state.", "Nd is calculated as trivalent, with its 4f electrons held in the core, so their moment and levels are left out. Its PAW file is pslibrary's, regenerated with an added f projector that was set by agreement with VASP.", "In our tests on ten oxides and oxychlorides of divalent Cu, the gap in r²SCAN with a U missed measured ones by 0.4 eV on average, and was from 1.0 too narrow to 0.4 too wide.", "r²SCAN+U can choose the wrong magnetic order, or give one to a crystal that really has none."], "structure": {"cell": {"a": 11.981, "c": 3.87}, "sites": [["Ba", "8i", 0.1118, 0.1707, 0.7568], ["Nd", "4f", 0.3884, 0.1116, 0.25], ["Cu", "4f", 0.103, 0.397, 0.25], ["O", "2a", 0, 0, 0], ["O", "4f", 0.2526, 0.2474, 0.25], ["O", "4g", 0.4076, 0.9076, 0.25], ["O", "8i", 0.0243, 0.7115, 0.2506]], "relaxed_in": "r²SCAN+U (U = 3 eV on Cu)", "starting_structure": "a measured one from the Crystallography Open Database"}, "values": {"mean_charges_e": {"Ba": 1.51, "Nd": 2.13, "Cu": 1.03, "O": -1.37}, "charges_of_unlike_sites_e": {"O1": -1.47, "O2": -1.42, "O3": -1.29, "O4": -1.36}, "mean_basin_volumes_Å3": {"Ba": 23.9, "Nd": 16.3, "Cu": 10.3, "O": 14.3}}, "ground_state": {"method": "r²SCAN+U", "program": "our DFT code", "energy_above_hull_meV_per_atom": 0, "magnetic_order_without_4f_moments": "antiferromagnetic"}, "run_times": {"this_property": ["Our DFT code, r²SCAN+U single point with Bader charges (68 atoms, 54 k-points, spin-polarised): 4.3 min on 16 vCPUs (AMD EPYC)."]}}